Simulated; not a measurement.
{"formula": "Mn2Co2NiIrAl2", "space_group": "P-4m2", "property": "relaxed structure and formation energy", "method": {"name": "r²SCAN", "program": "dft", "known_error": "On magnetic metals in our tests, it missed measured formation enthalpies by 0.08 eV per atom and volumes by 2% on average. Its competing phases and elements may have used any of our builds. Put on one zero, their energies agreed within 0.13 meV per atom in nine of ten, but about one magnetic run in fifty ended in another state."}, "notes": ["A learned potential took the relaxation's first steps, and DFT finished it. No distortion of lower symmetry was looked for, except any that an order of spins or orbitals brings, so the crystal may be unstable against one.", "The values with spin–orbit coupling rest on a further run, with no atom moved and the spins started along c. All the others leave it out.", "The hull is built from a list of measured and predicted phases of these elements, in the same method. Most of those were relaxed by a learned potential and then loosely by DFT, which in a few left the potential's cell as it was.", "In our tests the cohesive energies of 22 transition metals missed by 0.4 eV per atom on average, and a compound carries its elements' errors in proportion.", "The states at the Fermi level are averaged over about 0.1 eV.", "A label such as Co1 counts that element's sites, in the structure's order.", "Our list of phases has no other structure of this formula, so none was compared.", "r²SCAN puts the magnetic metals Cr, Fe and Co too low in energy beside many of their compounds, so one that has been made can seem unstable, most of all where that element is among its competing phases. In our tests, the formation energies of CoSb, Co₂P, Zr₂Co, HfCo₂, FeGe, FeSi and Cr₃Si lay about 0.1 to 0.2 eV per atom above measured ones, but those of Pt's alloys with Cr or Fe (CrPt₃, FePt, FePt₃ and Fe₃Pt) lay about as far below.", "r²SCAN can give a metal moments that are too large, or that the real one lacks, and can choose the wrong order."], "values": {"formation_energy_eV_per_atom": -0.539, "energy_above_hull_meV_per_atom": 17, "cohesive_energy_eV_per_atom": 4.9, "band_gap_eV": 0.0, "states_at_fermi_level_per_eV_per_atom": 0.28, "unenhanced_sommerfeld_coefficient_mJ_per_K2_per_mol_of_atoms": 0.66, "density_g_per_cm3": 9.02, "volume_Å3_per_atom": 12.25, "magnetic_order": "ferromagnetic", "kind_of_order_is_decided_in_this_method": true, "net_moment_μB_per_formula_unit": 9.1, "formation_energy_with_spin_orbit_eV_per_atom": -0.536, "band_gap_with_spin_orbit_eV": 0.0, "states_at_fermi_level_with_spin_orbit_per_eV_per_atom": 0.28, "dimensions_of_bonding": 3, "is_polar": false, "nearest_neighbours_Å": {"Mn–Co": 2.49, "Mn–Ni": 2.49, "Co–Al": 2.5, "Ir–Al": 2.53}, "neighbours": {"Mn": "4 Co (2 at 2.49 and 2 at 2.54 Å), 2 Ni at 2.49 Å, 2 Ir at 2.54 Å and 6 Al (1 at 2.82, 4 at 2.91 and 1 at 2.98 Å)", "Co1": "4 Mn at 2.49 Å, 4 Al at 2.50 Å, 2 Ir at 2.90 Å and 4 Ni at 2.91 Å", "Co2": "4 Al at 2.53 Å, 4 Mn at 2.54 Å, 2 Ni at 2.90 Å and 4 Ir at 2.91 Å", "Ni": "4 Mn at 2.49 Å, 4 Al at 2.50 Å and 6 Co (2 at 2.90 and 4 at 2.91 Å)", "Ir": "4 Al at 2.53 Å, 4 Mn at 2.54 Å and 6 Co (2 at 2.90 and 4 at 2.91 Å)", "Al": "4 Co (2 at 2.50 and 2 at 2.53 Å), 2 Ni at 2.50 Å, 2 Ir at 2.53 Å and 6 Mn (1 at 2.82, 4 at 2.91 and 1 at 2.98 Å)"}, "lowest_mixture_of_other_formulas": [{"formula": "MnCoNiAl", "space_group": "F-43m", "share_of_atoms": 0.5, "formation_energy_eV_per_atom": -0.499, "structure_is_from": "OQMD"}, {"formula": "IrAl", "space_group": "Pm-3m", "share_of_atoms": 0.25, "formation_energy_eV_per_atom": -1.037, "structure_is_from": "the Materials Project"}, {"formula": "MnCo2", "space_group": "Cmmm", "share_of_atoms": 0.125, "formation_energy_eV_per_atom": -0.151, "structure_is_from": "our own calculations"}, {"formula": "Mn2Co", "space_group": "I4/mmm", "share_of_atoms": 0.125, "formation_energy_eV_per_atom": -0.227, "structure_is_from": "our own calculations"}], "energy_above_that_mixture_meV_per_atom": 17}, "structure": {"cell": {"a": 4.111, "c": 5.798}, "sites": [["Mn", "2g", 0, 0.5, 0.2415], ["Co", "1a", 0, 0, 0], ["Co", "1c", 0.5, 0.5, 0.5], ["Ni", "1b", 0.5, 0.5, 0], ["Ir", "1d", 0, 0, 0.5], ["Al", "2g", 0, 0.5, 0.7551]], "relaxed_in": "r²SCAN", "before_relaxation": {"source": "a calculated one from the Open Quantum Materials Database", "space_group": "P-4m2", "cell": {"a": 4.111, "c": 5.791}, "sites": [["Mn", "2g", 0, 0.5, 0.2422], ["Co", "1a", 0, 0, 0], ["Co", "1c", 0.5, 0.5, 0.5], ["Ni", "1b", 0.5, 0.5, 0], ["Ir", "1d", 0, 0, 0.5], ["Al", "2g", 0, 0.5, 0.7562]]}}, "notes_on_the_results": {"notes": ["The formation energy is relative to antiferromagnetic δ-Mn (lower in r²SCAN than its usual form), ferromagnetic fcc Co (lower in r²SCAN than its usual form), ferromagnetic fcc Ni, fcc Ir and fcc Al."]}, "run_times": {"relaxation_and_ground_state": ["The learned potential PET-OMat, first guess at the structure, which DFT may not use (8 atoms): 9 s on 4 vCPUs (AMD EPYC).", "r²SCAN single point, 10 runs (8 atoms, spin-polarised): from 11 s (96 k-points) to 38 s (864 k-points) on 4 vCPUs (AMD EPYC), summing to 4.1 min.", "r²SCAN single point, 8 runs (spin-polarised): from 20 s (16 atoms, 256 k-points, light settings) to 46 s (16 atoms, 245 k-points, light settings) on 16 vCPUs (AMD EPYC), summing to 4.0 min.", "r²SCAN relaxation, 4 runs (spin-polarised): from 14 s (8 atoms, 392 k-points, 5 steps) to 31 s (8 atoms, 864 k-points, 6 steps) on 16 vCPUs (AMD EPYC), summing to 95 s.", "r²SCAN single point with band energies (8 atoms, 864 k-points, bands at 205 k-points, spin-polarised): 23 s on 16 vCPUs (AMD EPYC).", "r²SCAN single point with band energies (8 atoms, 864 k-points, bands at 6 k-points, spin-polarised): 37 s on 4 vCPUs (AMD EPYC).", "r²SCAN single point with density of states (8 atoms, 245 k-points, 1,960-point k-mesh for the density of states, spin-polarised): 14 s on 16 vCPUs (AMD EPYC).", "r²SCAN+SOC single point with density of states (8 atoms, 245 k-points, 1,960-point k-mesh for the density of states): 28 s on 16 vCPUs (AMD EPYC).", "Together these used 2.1 vCPU-hours."]}}